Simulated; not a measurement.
{"formula": "WCo3", "space_group": "P6_3/mmc", "property": "barrier to an atom's migration", "of": {"atom": "Co", "mechanism": "vacancy", "path": "the easiest"}, "method": {"name": "r²SCAN in a supercell, on paths from nudged elastic bands in the learned potential PET-OMat", "program": "The DFT code, with UPET 0.3.1 and ASE 3.30 for the paths", "known_error": ""}, "notes": ["Those differ slightly, which adds to the error of any difference between the runs, and can by itself fail a check.", "The barrier is the least energy, above the lowest form of one isolated vacancy, at which the hops that were found join into an endless path. The energy to make the vacancy, its binding to other defects, and zero-point motion are left out.", "The supercell has 64 atoms and repeats every 8.3 Å, with the crystal's lattice held. The vacancy is neutral, since the crystal is a metal.", "The potential's own figures and the size corrections come from structures that the learned potential PET-OMat relaxed and DFT didn't. The potential was trained on PBE.", "Only hops between Co's own sites were tried, though in an alloy a path through another element's may be lower.", "Each energy has its own size correction, for the strain between the defect and its periodic copies, which the potential finds in a cell of 192 atoms.", "For such a defect a potential can be much farther from DFT than for a simple ion in a salt. PET-OMat takes no spins as input, and learned mostly from parallel ones.", "The search follows a limited number of forms and hops, and can miss a lower path.", "Fixed settings of the search for hops, unless a run says otherwise: BFGS relaxes the defect's forms to 0.015 eV/Å or for 150 steps, whichever comes first. Each hop is first relaxed halfway along, in up to 5 of the roomiest ways past the atoms in between. Only hops that may bear on a barrier, and a few more, get a band, by one of those ways. Another way gets one only if its middle lies below that band's top, so a lower way can be missed. A band starts with 5 to 9 images between its ends, and has springs of 1 eV/Å² and the improved tangent. FIRE moves it to 0.3 eV/Å or for 25 steps, and then, with its top image climbing and looser limits for the others, to 0.04 eV/Å or for 80 steps. A band that passes a resting place is split there. A top image that hasn't settled is then moved on its own, by BFGS. A hop is given up if its ends relax to other places, if over 0.12 eV/Å is left on its top image, or if an atom jumps over 2.2 Å between images. In a larger cell BFGS relaxes each form and saddle to 0.01 eV/Å or for 110 steps, with a saddle kept from moving along its unstable mode, or along its band if none is found. It counts as lost there if its fastest atom's distance to one of its 4 nearest neighbours changes by over 0.3 Å. Any band still running 120 minutes into the search is stopped, and so is any relaxation at 180 minutes.", "Fixed settings of the denser bands in PET-OMat: up to 12 hops that still have no saddle, and may decide the easiest path or the barrier that was asked for, get such bands from two starts, and keep the lower. Those have 7 to 35 images between their ends, whatever number the run has set, and springs of 5 eV/Å². FIRE moves them whole for up to 250 steps, and only then do their top images climb, by BFGS. They are given up 220 minutes into the search, and in this potential the search's other two limits on time are 180 minutes longer than usual.", "Fixed settings of DFT's correction of a hop: it takes up to 10 quasi-Newton steps, which start from the potential's force constants and move no atom over 0.2 Å. They end once the next is predicted to change the energy by under 0.02 eV, or 0.06 after the last that is allowed, and that change is added. A saddle whose first forces reach 0.15 eV/Å (rms) is also tested by a step off it, if any step is left.", "The values leave out spin–orbit coupling.", "The remaining notes are on the crystal's structure and ground state.", "r²SCAN puts the magnetic metals Cr, Fe and Co too low in energy beside many of their compounds, so one that has been made can seem unstable, most of all where that element is among its competing phases.", "A non-collinear magnetic order, of which none was calculated, may be lower.", "r²SCAN can give a metal moments that are too large, or that the real one lacks, and can choose the wrong order."], "caution": "The crystal's structure or ground state is in some doubt; see the notes after the results.", "values": {"barrier_eV": 1.63, "path_crosses_the_crystal": "along c", "hops_calculated_in_DFT": [{"between": "two Co sites", "length_Å": 2.51, "saddle_above_the_lowest_form_eV": 1.63}, {"between": "two Co sites", "length_Å": 2.6, "direction": "along a", "saddle_above_the_lowest_form_eV": 1.68}], "neighbours_of_the_moving_atom": {"at_the_limiting_saddle": "4 Co at 2.26 to 2.64 Å and 2 W at 2.43 Å", "nearest_other_atom_there": "Co at 2.87 Å", "nearest_Co_there_had_they_not_moved": "2.10 to 2.70 Å", "nearest_Co_when_it_is_on_its_lattice_site": "8 at 2.48 to 2.60 Å"}, "size_correction_in_the_barrier_eV": 0.04, "by_the_learned_potential_alone": {"barrier_eV": 1.99, "energies_along_the_limiting_hop_without_size_correction_eV": [0.0, 0.48, 1.42, 1.96, 1.52, 0.53, 0.0], "limiting_hop_bows_by_Å": 0.0}}, "structure": {"cell": {"a": 5.071, "c": 4.131}, "sites": [["W", "2c", "1/3", "2/3", 0.25], ["Co", "6h", 0.8373, 0.6746, 0.25]], "relaxed_in": "r²SCAN", "starting_structure": "a measured one from the Crystallography Open Database"}, "ground_state": {"method": "r²SCAN", "program": "dft", "energy_above_hull_meV_per_atom": 88, "magnetic_order": "antiferromagnetic"}, "notes_on_the_results": {"notes": ["The supercell's net moment is 1.2 μB with the vacancy at rest, and 0.6 at the saddle, where the moving Co has 1.8. Each was started from one pattern of spins, and other states of the spins or orbitals, which weren't searched, could shift the barrier. Hops that differ only in the spins of their two sites count as one, so another of them may be lower.", "On the potential's vacancy and saddle, r²SCAN found forces of 0.19 eV/Å (rms). Relaxing them in r²SCAN moved atoms by up to 0.07 Å. That took 1 step for the vacancy and 1 step for the saddle.", "Of 5 candidate hops, the potential has a finished band for 3. The search dropped 1 of the 5 beforehand, for lying over about 5 eV halfway or for sliding to another resting place. With no correction for the cell's size, it has the limiting hop's top at 1.96 eV. The lowest hop that this calculation left to the potential is one of 2.48 Å along a, with its top at 1.41 eV. Those with no finished band include one of 3.53 Å, whose roughly relaxed middle lies at 4.84 eV.", "Joining hops into one network in all three directions takes 1.68 eV, by a calculation that rests partly on structures which only the potential relaxed.", "In the supercell the potential has 1.96 eV for the saddle that limits its own easiest path, and on the same structures, with no atom moved, a second potential, MACE-MPA-0, has 1.80 eV.", "The remaining notes are on the crystal's structure and ground state.", "In its magnetic order, a distortion strains the crystal by up to 0.6% and shifts atoms by up to 0.01 Å, which is averaged out in the structure that is given."]}, "run_times": {"this_property": ["The learned potential PET-OMat, relaxations and nudged elastic bands for a vacancy's hops, then single points of the smaller cell in MACE-MPA-0 (63 atoms, at least 3 paths, minima and saddles relaxed again with 191 atoms): 1.8 min on 16 vCPUs (Intel Xeon).", "The learned potential PET-OMat, finite-difference Hessian to precondition DFT's steps, 3 runs (63 atoms): 34 to 42 s each on 4 vCPUs, summing to 1.9 min.", "r²SCAN single point, 6 runs (63 atoms, 80 k-points, spin-polarised): 4.3 to 5.9 min each on 16 vCPUs (AMD EPYC), summing to 31 min.", "r²SCAN single point, 2 runs (63 atoms, 80 k-points, spin-polarised): 2.3 to 2.5 h each on 16 vCPUs (AMD EPYC).", "Together these used 85 vCPU-hours."]}}